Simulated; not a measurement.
{"formula": "C15H14O4", "space_group": "P-1", "property": "electric field gradients and quadrupole couplings", "method": {"name": "r²SCAN+rVV10", "program": "dft", "known_error": "In our tests on 74 crystals, 83 quadrupole couplings of various elements lay typically 10% from the measured ones, and within 25% four times in five, though small ones can be far off."}, "notes": ["The gradients are for atoms at rest. Vzz is the tensor's principal value of largest size. A coupling is the size of eQVzz/h, for the isotope's tabulated quadrupole moment Q (Stone, IAEA, INDC(NDS)-0833, 2021). A site's number counts its element's sites in the structure's order.", "Our tests had no ²H. Where water or a CH₃, NH₃ or NH₄ group turns, a measured coupling is an average, and can be far smaller.", "The remaining notes are on the crystal's structure and ground state.", "In a crystal of molecules, the gap in r²SCAN+rVV10 was typically 35 to 45% narrower than by G₀W₀ in our tests."], "values": {"sites": {"C1": {"Vzz_1e21_V_per_m2": 2.01, "asymmetry": 0.66}, "C2": {"Vzz_1e21_V_per_m2": 2.44, "asymmetry": 0.37}, "C3": {"Vzz_1e21_V_per_m2": 3.12, "asymmetry": 0.16}, "C4": {"Vzz_1e21_V_per_m2": 3.48, "asymmetry": 0.18}, "C5": {"Vzz_1e21_V_per_m2": 3.23, "asymmetry": 0.16}, "C6": {"Vzz_1e21_V_per_m2": 2.6, "asymmetry": 0.16}, "C7": {"Vzz_1e21_V_per_m2": 3.62, "asymmetry": 0.77}, "C8": {"Vzz_1e21_V_per_m2": 4.91, "asymmetry": 0.23}, "C9": {"Vzz_1e21_V_per_m2": 3.39, "asymmetry": 0.05}, "C10": {"Vzz_1e21_V_per_m2": 3.31, "asymmetry": 0.03}, "C11": {"Vzz_1e21_V_per_m2": 2.11, "asymmetry": 0.53}, "C12": {"Vzz_1e21_V_per_m2": 3.74, "asymmetry": 0.14}, "C13": {"Vzz_1e21_V_per_m2": 0.85, "asymmetry": 0.54}, "C14": {"Vzz_1e21_V_per_m2": 3.6, "asymmetry": 0.12}, "C15": {"Vzz_1e21_V_per_m2": 2.82, "asymmetry": 0.16}, "H1": {"Vzz_1e21_V_per_m2": 2.86, "asymmetry": 0.06, "isotope": "2H", "quadrupole_coupling_size_MHz": 0.197, "highest_NQR_line_MHz": 0.151}, "H2": {"Vzz_1e21_V_per_m2": 2.84, "asymmetry": 0.07, "isotope": "2H", "quadrupole_coupling_size_MHz": 0.197, "highest_NQR_line_MHz": 0.151}, "H3": {"Vzz_1e21_V_per_m2": 2.87, "asymmetry": 0.06, "isotope": "2H", "quadrupole_coupling_size_MHz": 0.198, "highest_NQR_line_MHz": 0.152}, "H4": {"Vzz_1e21_V_per_m2": 2.82, "asymmetry": 0.05, "isotope": "2H", "quadrupole_coupling_size_MHz": 0.195, "highest_NQR_line_MHz": 0.148}, "H5": {"Vzz_1e21_V_per_m2": 2.06, "asymmetry": 0.11, "isotope": "2H", "quadrupole_coupling_size_MHz": 0.143, "highest_NQR_line_MHz": 0.111}, "H6": {"Vzz_1e21_V_per_m2": 2.75, "asymmetry": 0.04, "isotope": "2H", "quadrupole_coupling_size_MHz": 0.19, "highest_NQR_line_MHz": 0.144}, "H7": {"Vzz_1e21_V_per_m2": 2.86, "asymmetry": 0.06, "isotope": "2H", "quadrupole_coupling_size_MHz": 0.198, "highest_NQR_line_MHz": 0.151}, "H8": {"Vzz_1e21_V_per_m2": 3.43, "asymmetry": 0.14, "isotope": "2H", "quadrupole_coupling_size_MHz": 0.237, "highest_NQR_line_MHz": 0.186}, "H9": {"Vzz_1e21_V_per_m2": 2.88, "asymmetry": 0.06, "isotope": "2H", "quadrupole_coupling_size_MHz": 0.199, "highest_NQR_line_MHz": 0.152}, "H10": {"Vzz_1e21_V_per_m2": 2.8, "asymmetry": 0.04, "isotope": "2H", "quadrupole_coupling_size_MHz": 0.193, "highest_NQR_line_MHz": 0.147}, "H11": {"Vzz_1e21_V_per_m2": 2.83, "asymmetry": 0.07, "isotope": "2H", "quadrupole_coupling_size_MHz": 0.196, "highest_NQR_line_MHz": 0.15}, "H12": {"Vzz_1e21_V_per_m2": 3.49, "asymmetry": 0.12, "isotope": "2H", "quadrupole_coupling_size_MHz": 0.241, "highest_NQR_line_MHz": 0.188}, "H13": {"Vzz_1e21_V_per_m2": 2.78, "asymmetry": 0.03, "isotope": "2H", "quadrupole_coupling_size_MHz": 0.192, "highest_NQR_line_MHz": 0.145}, "H14": {"Vzz_1e21_V_per_m2": 2.85, "asymmetry": 0.04, "isotope": "2H", "quadrupole_coupling_size_MHz": 0.197, "highest_NQR_line_MHz": 0.15}, "O1": {"Vzz_1e21_V_per_m2": 12.4, "asymmetry": 0.04, "Vzz_axis": "at 45° to the line to its nearest atom, an H", "isotope": "17O", "quadrupole_coupling_size_MHz": 7.68, "highest_NQR_line_MHz": 2.3}, "O2": {"Vzz_1e21_V_per_m2": -16.9, "asymmetry": 0.07, "Vzz_axis": "at 88° to its shortest bond (to C)", "isotope": "17O", "quadrupole_coupling_size_MHz": 10.5, "highest_NQR_line_MHz": 3.14}, "O3": {"Vzz_1e21_V_per_m2": -13.7, "asymmetry": 0.26, "Vzz_axis": "at 89° to its shortest bond (to C)", "isotope": "17O", "quadrupole_coupling_size_MHz": 8.47, "highest_NQR_line_MHz": 2.51}, "O4": {"Vzz_1e21_V_per_m2": -14.2, "asymmetry": 0.7, "Vzz_axis": "at 88° to the line to its nearest atom, an H", "isotope": "17O", "quadrupole_coupling_size_MHz": 8.8, "highest_NQR_line_MHz": 2.45}}}, "structure": {"cell": {"a": 7.2, "b": 8.595, "c": 10.429, "alpha": 80.19, "beta": 76.31, "gamma": 85.64}, "sites": [["C", "2i", 0.024, 0.3378, 0.1606], ["C", "2i", 0.0527, 0.4635, 0.2229], ["C", "2i", 0.0799, 0.4097, 0.7705], ["C", "2i", 0.1393, 0.6607, 0.8898], ["C", "2i", 0.1269, 0.2277, 0.4536], ["C", "2i", 0.1663, 0.1162, 0.5575], ["C", "2i", 0.1771, 0.2147, 0.131], ["C", "2i", 0.2169, 0.4729, 0.2852], ["C", "2i", 0.2412, 0.4085, 0.8218], ["C", "2i", 0.272, 0.5351, 0.8803], ["C", "2i", 0.2553, 0.3471, 0.3918], ["C", "2i", 0.3336, 0.1207, 0.6031], ["C", "2i", 0.3698, 0.0059, 0.7201], ["C", "2i", 0.423, 0.3515, 0.4365], ["C", "2i", 0.4615, 0.2397, 0.54], ["H", "2i", -0.0065, 0.2253, 0.423], ["H", "2i", 0.0563, 0.3127, 0.7229], ["H", "2i", 0.063, 0.0274, 0.6079], ["H", "2i", 0.1583, 0.7563, 0.9403], ["H", "2i", 0.2242, 0.0019, 0.0871], ["H", "2i", 0.2504, 1.0103, 0.8068], ["H", "2i", 0.3438, 0.3096, 0.8152], ["H", "2i", 0.3346, 0.7601, 0.129], ["H", "2i", 0.3984, 0.5357, 0.9195], ["H", "2i", 0.5005, 0.0303, 0.7473], ["H", "2i", 0.4096, 0.7536, 0.4245], ["H", "2i", 0.4639, 0.8395, -0.008], ["H", "2i", 0.3823, 0.8847, 0.6994], ["H", "2i", 0.4784, 0.5557, 0.6111], ["O", "2i", 0.116, 0.0841, 0.1081], ["O", "2i", 0.3099, 0.5937, 0.2545], ["O", "2i", 0.3456, 0.2381, 0.1244], ["O", "2i", 0.3636, 0.8605, 0.0692]], "relaxed_in": "r²SCAN+rVV10", "starting_structure": "a measured one from the Crystallography Open Database"}, "ground_state": {"method": "r²SCAN+rVV10", "program": "dft", "energy_above_hull_meV_per_atom": 164, "magnetic_order": "none"}, "notes_on_the_results": {"notes": ["By Löwdin's projections, O2's p orbital along the axis of Vzz holds 1.85 electrons, and the two across it 1.45 each on average; O3's p orbital along the axis of Vzz holds 1.81 electrons, and the two across it 1.49 each on average; O4's p orbital along the axis of Vzz holds 1.96 electrons, and the two across it 1.56 each on average. These counts move charge from anions to cations, so they compare only between sites with like neighbours, and to about 0.03 electron. In our tests such counts followed large changes of a gradient, but not always those of about 10%.", "The remaining notes are on the crystal's structure and ground state.", "Its volume ends 9% smaller than in the measured structure from which it began. The calculation leaves out thermal and zero-point expansion."]}, "run_times": {"this_property": ["r²SCAN+rVV10 single point with electric field gradients (66 atoms, 72 k-points): 26 s on 16 vCPUs (AMD EPYC).", "r²SCAN+rVV10 single point (66 atoms, 72 k-points): 68 s on 16 vCPUs (Intel Xeon).", "Together these used 25 vCPU-minutes."]}}